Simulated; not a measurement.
{"step": "MoH2Cp2* → MoH2(cyclo[CCHCHCHCH])(Cp)* + H*", "abbreviations": {"Cp": "cyclopentadienyl, C5H5"}, "face": "Mo(321)", "about": "Part of a network of reactions for the thermal atomic layer deposition of Mo on itself. The slab was cut from the crystal at rev-vdW-DF2's lattice (a = 3.149 Å), and is 8.2 Å thick, with its lowest 45% of atoms held. It has narrow (110) terraces, between close-packed steps. In rev-vdW-DF2's tests of this slab with Cl, CO and an adatom, a finer k-mesh than the energies' moved an energy of adsorption by up to 0.02 eV (0.9%), a wider cell (where the site was the same) by 0.010 eV (0.5%), and more held layers by 0.007 eV (0.4%), where the percentages are of those energies' mean size.", "method": "Plane-wave PAW DFT in our DFT code. rev-vdW-DF2 made the structures and vibrations, from starts that learned potentials proposed, and r²SCAN+rVV10, optB88-vdW and RPBE are single points on those structures. optB88-vdW is close kin to rev-vdW-DF2, so their agreement shows little, and RPBE has no dispersion, so it binds large fragments too weakly. A star marks what is adsorbed. Each fragment is alone in its cell on a clean face, where a film that grows is crowded and rough. Energies are electronic, with no zero-point energy unless they say so. The slab is Mo99, with its lowest 45 atoms held, in a cell of 1.67 nm² by 25 Å, with a dipole correction. Its k-mesh is 2×2 shifted for structures and 2×2 shifted for energies, which are extrapolated from a Gaussian smearing of 0.2 eV. Each energy had a search for lower electronic states. rev-vdW-DF2's also tested for a magnet, and the other methods have spin only where it found one. Wavenumbers are with the slab held still, so by the reduced mass the stretch of a bond to one of its atoms is too low, by up to about half where that atom is much the lighter. Reactants and products are each at their lowest found, and apart, from runs that aren't among those timed here. For a metal complex that any cycle doses, a whole silane, H2, O2, O3 and N2O, that is only among the forms in which it lands from the gas. Free molecules and solids were relaxed in rev-vdW-DF2 too, in cells and meshes of their own, and each method has one cutoff for them and the slab. Atoms count as bonded within 1.22 times the sum of their covalent radii plus 0.1 Å, and hollows of different stacking aren't told apart.", "search": "The learned potential PET-MAD began 18 scans and 40 guesses with the bonds half made, and refined the lowest, which it also tried at 24 other places. Another learned potential climbed from 32 copies of the lowest tops. DFT tried 2 of the lowest paths, and a lower one may exist. Moves between sites and conformers are taken to be faster than the step. One calculator jumped between all these structures, which is the likely cause of any warning on its trajectory's energy.", "known_errors": ["Against 15 barriers of small molecules on Ru, Rh, Ir and NiAl, derived from measurements (three are those of functionals that match molecular beams, one of them RPBE), the mean absolute error was 0.41 eV (46% of the mean size) in rev-vdW-DF2, 0.50 (55%) in r²SCAN+rVV10, 0.35 (39%) in optB88-vdW and 0.16 (18%) in RPBE. On average rev-vdW-DF2 put the 7 from the gas 0.56 eV (77%) too low, the 5 splittings on the surface 0.29 eV (31%) too low and the 3 recombinations 0.28 eV (22%) too high. In rev-vdW-DF2, 29 differences between them of over 0.2 eV (0.87 on average) were 58% off, and 86% had the right sign. So rev-vdW-DF2 missed our pass mark (0.2 eV and 25%, with differences under 50% off and 85% right in sign). RPBE met it. Trends between faces are barely tested. No measured case had a halogen, a precursor or a large ligand, or was on Mo or a silicide.", "In all 26 whole reactions that were checked against tabulated enthalpies (of metal halides, carbonyls and RuO₄), all four methods put the way from the gaseous precursor to the film too far uphill, by a mean 1.6 to 1.9 eV a molecule (47% to 57% of the mean size). Their spread doesn't show this error, and how it's shared among the steps is unknown.", "A random 162 steps were searched again on PET-MAD alone, about three times as hard and from another seed. In rev-vdW-DF2 its top was over 0.1 eV lower (about 14% of a typical barrier) in 24, and that much higher in 11. Only 10 of the lower ones were converged saddles that lead to the products, and those were at most 0.5 eV lower.", "As a test of the program alone, VASP made r²SCAN+rVV10 single points on the same structures for 1099 steps of smaller fragments without spin. Its barriers differed from our DFT code's by a mean 0.004 eV (0.6% of their mean size), and by at most 0.03."], "outcome": "The top is a saddle that was converged on DFT's forces, with a negative curvature along its mode. DFT relaxations from its two sides gave the structures before and after it. Those could stop at 0.05 eV/Å, so either may be a shelf and no true minimum.", "top_above_the_reactants_eV": {"rev-vdW-DF2": 0.39, "r²SCAN+rVV10": 0.44, "optB88-vdW": 0.57, "RPBE": 0.81, "range": "0.42 eV, 76% of their mean size (0.18 eV without RPBE)"}, "top_above_the_free_molecule_eV": {"rev-vdW-DF2": -4.17, "r²SCAN+rVV10": -4.63, "optB88-vdW": -3.74, "RPBE": -1.39, "range": "3.24 eV, 93% of their mean size (0.89 eV without RPBE)", "signs": "agree"}, "reaction_energy_eV": {"rev-vdW-DF2": -1.48, "r²SCAN+rVV10": -1.65, "optB88-vdW": -1.28, "RPBE": -0.88, "range": "0.77 eV, 58% of their mean size (0.37 eV without RPBE)", "signs": "agree"}, "rates": {"about": "By transition-state theory, at kT/h over the highest in free energy of the top and the two sides, with no tunnelling, diffusion or count of equivalent paths. Where two fragments meet, a constant is per site, and is to be multiplied by both coverages. The adsorbate's atoms vibrate harmonically on a rigid slab, with imaginary modes and those under 50 cm⁻¹ raised to that, which understates the entropy of what is loosely bound.", "°C": [200, 300, 400], "forward": {"rev-vdW-DF2_zero_point_change_to_the_top_eV": -0.19, "rev-vdW-DF2_prefactor_over_the_top_at_300_°C_per_s": "4.2e+11", "log10_rate_constant_per_s": {"rev-vdW-DF2": [9.5, 9.9, 10.2], "r²SCAN+rVV10": [9.0, 9.5, 9.8], "optB88-vdW": [7.5, 8.3, 8.8], "RPBE": [5.0, 6.2, 7.0], "range": [4.5, 3.7, 3.2], "range_without_RPBE": [2.0, 1.6, 1.4]}}, "backward": {"rev-vdW-DF2_zero_point_change_to_the_top_eV": 0.03, "rev-vdW-DF2_prefactor_over_the_top_at_300_°C_per_s": "8.7e+12", "log10_rate_constant_per_s": {"rev-vdW-DF2": [-7.2, -3.7, -1.2], "r²SCAN+rVV10": [-9.6, -5.6, -2.9], "optB88-vdW": [-7.1, -3.6, -1.1], "RPBE": [-5.5, -2.3, 0.0], "range": [4.1, 3.3, 2.9], "range_without_RPBE": [2.5, 2.0, 1.8]}}, "from_the_gas": {"about": "Of an ideal gas that is trapped at every collision, and then either leaves or takes this step, on 15 sites a nm².", "collisions_per_site_and_s_at_10_Pa": [5300.0, 4900.0, 4500.0], "log10_chance_per_collision": {"rev-vdW-DF2": [0.0, 0.0, 0.0], "r²SCAN+rVV10": [0.0, 0.0, 0.0], "optB88-vdW": [0.0, 0.0, 0.0], "RPBE": [0.0, 0.0, 0.0], "range": [0.0, 0.0, 0.0], "range_without_RPBE": [0.0, 0.0, 0.0]}}}, "in_rev-vdW-DF2": {"apart": {"MoH2Cp2*": "Mo to 6 Mo; C to 1 Mo (×3); C to 3 Mo (×2); C to 2 Mo; H to 1 Mo (×2)", "MoH2(cyclo[CCHCHCHCH])(Cp)*": "Mo to 6 Mo; C to 3 Mo (×2); H to 1 Mo (×3); C to 1 Mo (×5); C to 2 Mo (×2); H to 2 Mo", "H*": "H to 2 Mo"}, "along_the_path": {"before": {"eV_against_the_top_on_the_structures_mesh": -0.31, "parting_C10–H11_Å": 1.16, "bonded": "Mo to 6 Mo; C to 1 Mo (×3); C to 3 Mo (×2); H to 1 Mo (×4); C to 2 Mo; H to 2 Mo"}, "top": {"eV_against_the_top_on_the_structures_mesh": 0.0, "parting_C10–H11_Å": 1.58, "bonded": "Mo to 6 Mo; C to 1 Mo (×3); C to 3 Mo (×2); H to 1 Mo (×4); C to 2 Mo; H to 2 Mo"}, "after": {"eV_against_the_top_on_the_structures_mesh": -0.85, "parting_C10–H11_Å": 2.63, "bonded": "Mo to 6 Mo; C to 1 Mo (×3); C to 3 Mo (×2); H to 1 Mo (×3); H to 3 Mo; C to 2 Mo; H to 2 Mo"}}, "at_the_top": {"bonds_to_the_slab_Å": {"Mo1–Mo(s)": [2.72, 2.95, 2.96, 3.03, 3.27, 3.28], "C2–Mo(s)": [2.34], "C6–Mo(s)": [2.36], "C8–Mo(s)": [2.35, 2.4, 2.43], "H9–Mo(s)": [2.13], "C10–Mo(s)": [2.14, 2.4, 2.43], "H11–Mo(s)": [1.81], "C16–Mo(s)": [2.31, 2.32], "H17–Mo(s)": [2.1], "C18–Mo(s)": [2.36], "H22–Mo(s)": [1.89], "H23–Mo(s)": [1.85, 1.89]}, "own_bonds_Å": {"Mo1–C4": 2.25, "C2–C4": 1.47, "Mo1–C6": 2.4, "C4–C6": 1.48, "C6–C8": 1.54, "C2–C10": 1.46, "C8–C10": 1.54, "Mo1–C12": 2.3, "Mo1–C14": 2.38, "C12–C14": 1.42, "C14–C16": 1.5, "C16–H17": 1.16, "Mo1–C18": 2.42, "C16–C18": 1.5, "Mo1–C20": 2.25, "C12–C20": 1.42, "C18–C20": 1.45, "Mo1–H22": 1.9, "Mo1–H23": 1.84}, "bader_charge_e": -2.28, "bader_charges_e": {"Mo1": 0.94, "C2": -0.17, "C4": -0.16, "C6": -0.31, "C8": -0.41, "C10": -0.46, "C12": -0.12, "C14": -0.15, "C16": -0.34, "C18": -0.27, "C20": -0.14}, "work_function_eV": {"clean": 4.46, "with_it": 3.9}, "d_band_centre_of_the_bonded_atoms_when_clean_eV": -0.19, "largest_move_of_a_slab_atom_Å": 0.18, "wavenumbers_cm-1": "1028i 83 108 143 153 170 201 217 251 269 280 296 305 340 377 389 425 480 495 535 546 560 688 715 719 748 758 773 778 791 814 818 841 857 860 870 893 907 951 994 1007 1019 1027 1041 1048 1050 1056 1084 1114 1190 1214 1246 1275 1284 1297 1352 1372 1378 1497 1619 2290 2528 2973 2996 3015 3040 3083 3118 3132", "structure_Å": "Mo1 0.00 0.00 1.23; C2 -3.15 0.10 1.57; H3 -3.90 0.73 2.07; C4 -1.95 -0.32 2.31; H5 -1.84 -0.02 3.36; C6 -1.59 -1.68 1.88; H7 -1.21 -2.38 2.64; C8 -2.70 -2.20 0.95; H9 -3.36 -2.93 1.52; C10 -3.57 -0.96 0.66; H11 -5.07 -1.44 0.78; C12 1.01 0.95 3.06; H13 0.46 1.73 3.59; C14 1.94 1.14 2.01; H15 2.28 2.12 1.66; C16 2.72 -0.11 1.74; H17 3.82 -0.11 2.11; C18 1.81 -1.12 2.38; H19 2.07 -2.17 2.52; C20 0.87 -0.45 3.25; H21 0.26 -0.94 4.01; H22 -0.79 1.72 1.06; H23 -1.36 -0.41 0.05; Mo(s) -0.55 -0.72 -1.58; Mo(s) 1.75 0.65 -1.45; Mo(s) -2.61 0.86 -0.57; Mo(s) -0.23 2.26 -0.65; Mo(s) 1.96 -1.48 0.05; Mo(s) -0.51 -2.76 0.08; Mo(s) -2.99 -2.06 -1.42; Mo(s) -2.86 -4.35 0.01; Mo(s) -5.12 -0.45 -0.73; Mo(s) 4.33 -0.12 0.08"}}, "notes": ["Whatever has over nine atoms other than H is in a wider cell than the rest. Each energy is taken against its own cell's clean slab."], "doubts": ["Some of these results are doubtful; see the notes after them."], "notes_on_the_results": {"doubts": ["MoH2Cp2* has a ring that lies on the slab, and holds its Mo by only one carbon, so it's well on the way to splitting.", "MoH2(cyclo[CCHCHCHCH])(Cp)* has a ring that lies on the slab, and holds its Mo by only one carbon, so it's well on the way to splitting.", "On PET-MAD the molecule broke as it landed in 18 of 112 tries, so it probably also has a faster way to split than this one."]}, "run_times": ["a search for a fragment's poses with the learned potential PET-MAD (122 atoms): 1,407 s on 16 vCPUs (AMD EPYC).", "a search for a step's saddles with the learned potential PET-MAD (122 atoms): 1,112 s on 16 vCPUs (AMD EPYC).", "rev-vdW-DF2 search for a saddle and its ends in our DFT code, with the learned potential PET-MAD choosing the steps (122 atoms): 1,109 s on 16 vCPUs (AMD EPYC).", "rev-vdW-DF2 relaxation of a slab in our DFT code (99 atoms): 82 s on 16 vCPUs (AMD EPYC).", "rev-vdW-DF2 single point on a slab in our DFT code, with a search for lower electronic states, 3 runs (99 to 122 atoms): 57 to 876 s each on 16 vCPUs (AMD EPYC).", "r²SCAN+rVV10 single point on a slab in our DFT code, with a search for lower electronic states, 2 runs (99 to 122 atoms): 197 to 275 s each on 16 vCPUs (AMD EPYC).", "optB88-vdW single point on a slab in our DFT code, with a search for lower electronic states, 2 runs (99 to 122 atoms): 90 to 276 s each on 16 vCPUs (AMD EPYC, Intel Xeon).", "RPBE single point on a slab in our DFT code, with a search for lower electronic states, 2 runs (99 to 122 atoms): 51 to 71 s each on 16 vCPUs (AMD EPYC).", "searches for saddles and their ends with a learned potential, and not DFT (122 atoms): 17 s on one shared H100.", "rev-vdW-DF2 force constants of an adsorbate by finite differences in our DFT code, 4 runs (122 atoms): 1,334 to 1,716 s each on 16 vCPUs (AMD EPYC)."]}